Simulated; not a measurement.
{"step": "AlH(Cp)* → Al(Cp)* + H*", "abbreviations": {"Cp": "cyclopentadienyl, C5H5"}, "face": "Al₃Ta(110)", "about": "Part of a network of reactions for the thermal atomic layer deposition of Al3Ta on itself. The slab was cut from the crystal at rev-vdW-DF2's lattice (a = 3.846, c = 8.550 Å), and is 8.1 Å thick, with its lowest 57% of atoms held and Al outermost. In rev-vdW-DF2 it had the lowest surface energy of 23 endings of 9 low-index faces that aren't polar, each in its smallest cell, at chemical potentials midway between those of the film's equilibria with its two neighbouring solids. In rev-vdW-DF2's tests of this slab with Cl, CO and an adatom, a finer k-mesh than the energies' moved an energy of adsorption by up to 0.01 eV (0.7%), a wider cell (where the site was the same) by 0.01 eV (0.6%), and more held layers by 0.04 eV (2.3%), where the percentages are of those energies' mean size.", "method": "Plane-wave PAW DFT in our DFT code. rev-vdW-DF2 made the structures and vibrations, from starts that learned potentials proposed, and r²SCAN+rVV10, optB88-vdW and RPBE are single points on those structures. optB88-vdW is close kin to rev-vdW-DF2, so their agreement shows little, and RPBE has no dispersion, so it binds large fragments too weakly. A star marks what is adsorbed. Each fragment is alone in its cell on a clean face, where a film that grows is crowded and rough. Energies are electronic, with no zero-point energy unless they say so. The slab is Al66Ta18, with its lowest 48 atoms held, in a cell of 1.40 nm² by 25 Å, with a dipole correction. Its k-mesh is 2×2 shifted for structures and 3×3 for energies, which are extrapolated from a Gaussian smearing of 0.2 eV. Each energy had a search for lower electronic states. rev-vdW-DF2's also tested for a magnet, and the other methods have spin only where it found one. Wavenumbers are with the slab held still, so by the reduced mass the stretch of a bond to one of its atoms is too low, by up to about half where that atom is much the lighter. Reactants and products are each at their lowest found, and apart, from runs that aren't among those timed here. Atoms count as bonded within 1.22 times the sum of their covalent radii plus 0.1 Å, and hollows of different stacking aren't told apart.", "search": "The learned potential PET-MAD began 18 scans and 40 guesses with the bonds half made, and refined the lowest, which it also tried at 24 other places. Another learned potential climbed from 32 copies of the lowest tops. DFT tried 3 of the lowest paths, and a lower one may exist. Moves between sites and conformers are taken to be faster than the step. One calculator jumped between all these structures, which is the likely cause of any warning on its trajectory's energy.", "known_errors": ["Against 15 barriers of small molecules on Ru, Rh, Ir and NiAl, derived from measurements (three are those of functionals that match molecular beams, one of them RPBE), the mean absolute error was 0.41 eV (46% of the mean size) in rev-vdW-DF2, 0.50 (55%) in r²SCAN+rVV10, 0.35 (39%) in optB88-vdW and 0.16 (18%) in RPBE. On average rev-vdW-DF2 put the 7 from the gas 0.56 eV (77%) too low, the 5 splittings on the surface 0.29 eV (31%) too low and the 3 recombinations 0.28 eV (22%) too high. In rev-vdW-DF2, 29 differences between them of over 0.2 eV (0.87 on average) were 58% off, and 86% had the right sign. So rev-vdW-DF2 missed our pass mark (0.2 eV and 25%, with differences under 50% off and 85% right in sign). RPBE met it. Trends between faces are barely tested. No measured case had a halogen, a precursor or a large ligand, or was on Mo or a silicide.", "In all 26 whole reactions that were checked against tabulated enthalpies (of metal halides, carbonyls and RuO₄), all four methods put the way from the gaseous precursor to the film too far uphill, by a mean 1.6 to 1.9 eV a molecule (47% to 57% of the mean size). Their spread doesn't show this error, and how it's shared among the steps is unknown.", "A random 162 steps were searched again on PET-MAD alone, about three times as hard and from another seed. In rev-vdW-DF2 its top was over 0.1 eV lower (about 14% of a typical barrier) in 24, and that much higher in 11. Only 10 of the lower ones were converged saddles that lead to the products, and those were at most 0.5 eV lower.", "As a test of the program alone, VASP made r²SCAN+rVV10 single points on the same structures for 1099 steps of smaller fragments without spin. Its barriers differed from our DFT code's by a mean 0.004 eV (0.6% of their mean size), and by at most 0.03."], "outcome": "The top is a saddle that was converged on DFT's forces, with a negative curvature along its mode. DFT relaxations from its two sides gave the structures before and after it. Those could stop at 0.05 eV/Å, so either may be a shelf and no true minimum. The saddle's mode hardly changes the reacting Al–H distance, so it's mainly another motion, such as a turn, a slide or an approach to the slab.", "top_above_the_reactants_eV": {"rev-vdW-DF2": 0.47, "r²SCAN+rVV10": 0.44, "optB88-vdW": 0.48, "RPBE": 0.34, "range": "0.14 eV, 32% of their mean size (0.04 eV without RPBE)"}, "reaction_energy_eV": {"rev-vdW-DF2": 0.58, "r²SCAN+rVV10": 0.68, "optB88-vdW": 0.58, "RPBE": 0.6, "range": "0.10 eV, 16% of their mean size (0.10 eV without RPBE)", "signs": "agree"}, "rates": {"about": "By transition-state theory, at kT/h over the highest in free energy of the top and the two sides, with no tunnelling, diffusion or count of equivalent paths. Where two fragments meet, a constant is per site, and is to be multiplied by both coverages. The adsorbate's atoms vibrate harmonically on a rigid slab, with imaginary modes and those under 50 cm⁻¹ raised to that, which understates the entropy of what is loosely bound.", "°C": [200, 300, 400], "forward": {"rev-vdW-DF2_zero_point_change_to_the_top_eV": -0.03, "rev-vdW-DF2_prefactor_over_the_top_at_300_°C_per_s": "1.4e+13", "log10_rate_constant_per_s": {"rev-vdW-DF2": [7.0, 8.2, 9.0], "r²SCAN+rVV10": [5.9, 7.2, 8.2], "optB88-vdW": [7.1, 8.2, 9.0], "RPBE": [6.8, 8.0, 8.8], "range": [1.2, 1.0, 0.8], "range_without_RPBE": [1.2, 1.0, 0.8]}}, "backward": "In every method its free energy only falls, so it's at the theory's ceiling of kT/h, about 1e13 per s."}, "in_rev-vdW-DF2": {"apart": {"AlH(Cp)*": "Al to 3 Al and 1 Ta; H to 1 Al", "Al(Cp)*": "Al to 4 Al and 1 Ta", "H*": "H to 2 Al"}, "along_the_path": {"before": {"eV_against_the_top_on_the_structures_mesh": -0.43, "parting_Al1–H12_Å": 1.77, "bonded": "Al to 3 Al and 1 Ta; H to 1 Al"}, "top": {"eV_against_the_top_on_the_structures_mesh": 0.0, "parting_Al1–H12_Å": 2.67, "bonded": "Al to 4 Al and 1 Ta; H to 1 Al"}, "after": {"eV_against_the_top_on_the_structures_mesh": -0.06, "parting_Al1–H12_Å": 2.78, "bonded": "Al to 4 Al and 1 Ta; H to 2 Al"}}, "at_the_top": {"bonds_to_the_slab_Å": {"Al1–Ta(s)": [2.6], "Al1–Al(s)": [2.93, 2.94, 2.99, 3.01], "H12–Al(s)": [1.68]}, "own_bonds_Å": {"Al1–C2": 2.38, "Al1–C4": 2.31, "C2–C4": 1.42, "Al1–C6": 2.21, "C4–C6": 1.43, "Al1–C8": 2.21, "C6–C8": 1.43, "Al1–C10": 2.31, "C2–C10": 1.42, "C8–C10": 1.43}, "bader_charge_e": -0.52, "bader_charges_e": {"Al1": 1.03, "C2": -0.18, "C4": -0.21, "C6": -0.26, "C8": -0.25, "C10": -0.2}, "work_function_eV": {"clean": 4.01, "with_it": 3.58}, "d_band_centre_of_the_bonded_atoms_when_clean_eV": 0.47, "largest_move_of_a_slab_atom_Å": 0.21, "wavenumbers_cm-1": "267i 35 49 59 114 136 152 204 230 448 590 595 596 780 782 808 835 837 870 879 998 999 1049 1051 1110 1241 1331 1339 1412 1413 1483 3124 3132 3141 3145 3155", "structure_Å": "Al1 0.00 0.00 1.40; C2 0.44 -1.55 3.14; H3 0.69 -2.60 2.98; C4 -0.87 -1.02 3.28; H5 -1.79 -1.59 3.26; C6 -0.76 0.39 3.43; H7 -1.58 1.09 3.55; C8 0.63 0.73 3.38; H9 1.05 1.74 3.46; C10 1.37 -0.47 3.19; H11 2.45 -0.55 3.08; H12 -0.51 2.62 1.48; Ta(s) -0.06 0.03 -1.20; Al(s) -1.48 2.30 0.15; Al(s) 1.32 -2.16 -0.06; Al(s) 1.30 2.24 -0.01; Al(s) -1.47 -2.16 -0.05"}}, "notes": ["In rev-vdW-DF2, r²SCAN+rVV10, optB88-vdW, RPBE the top lies below the reactants or the products, so the barrier is only the rise to the higher of those."], "notes_on_the_results": {"doubts": ["The minimum just after the top lies 0.22 eV below the products apart, so the way back from there is that much higher."]}, "run_times": ["a search for a fragment's poses with the learned potential PET-MAD (96 atoms): 2,185 s on 16 vCPUs (Intel Xeon).", "a search for a step's saddles with the learned potential PET-MAD (96 atoms): 644 s on 16 vCPUs (AMD EPYC).", "rev-vdW-DF2 search for a saddle and its ends in our DFT code, with the learned potential PET-MAD choosing the steps, 2 runs (96 atoms): 335 to 1,388 s each on 16 vCPUs (AMD EPYC, Intel Xeon).", "rev-vdW-DF2 relaxation of a slab in our DFT code (84 atoms): 35 s on 16 vCPUs (AMD EPYC).", "rev-vdW-DF2 single point on a slab in our DFT code, with a search for lower electronic states, 3 runs (84 to 96 atoms): 18 to 488 s each on 16 vCPUs (AMD EPYC, Intel Xeon).", "r²SCAN+rVV10 single point on a slab in our DFT code, with a search for lower electronic states, 2 runs (84 to 96 atoms): 126 to 383 s each on 16 vCPUs (AMD EPYC, Intel Xeon).", "optB88-vdW single point on a slab in our DFT code, with a search for lower electronic states, 2 runs (84 to 96 atoms): 29 to 39 s each on 16 vCPUs (AMD EPYC).", "RPBE single point on a slab in our DFT code, with a search for lower electronic states, 2 runs (84 to 96 atoms): 28 to 52 s each on 16 vCPUs (AMD EPYC).", "searches for saddles and their ends with a learned potential, and not DFT (96 atoms): 9 s on one shared H100.", "rev-vdW-DF2 force constants of an adsorbate by finite differences in our DFT code, 2 runs (96 atoms): 493 to 740 s each on 16 vCPUs (AMD EPYC, Intel Xeon)."]}